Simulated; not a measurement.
{"material": "amorphous SiO₂/largely crystalline HfO₂ with an oxide layer of 50% Dy and 50% Zr, at 10.9×10¹⁴ cations/cm²", "family": "thinner and thicker dipole layers between amorphous silica and largely crystalline hafnia", "design": {"dopant": "Dy", "codopant": "Zr", "share": 50, "cations": 12}, "added_cations_1e14_per_cm2": {"Dy": 5.44, "Zr": 5.44}, "method": "Learned potentials made this structure. NEP89 quenched the two films, and PET-MAD relaxed them, and then, with every mass set to 25 u, melted the middle of the stack at 5000 K, held it at 3200 K for 4.5 ps, cooled it to 1400 K in 9 ps and then to 100 K, and relaxed it. r²SCAN in our DFT code at 500 eV (PAW, Γ point, dipole correction) then relaxed it for up to 12 steps, towards 0.12 eV/Å. Atoms tagged 0 stayed where the potentials put them, and those tagged 2 moved as one body. The undoped stacks' and crystalline oxides' values were calculated beforehand in our DFT code, with the same PAW files. A threshold shift is the vacuum step of a blank, which is the same stack with a layer of HfO₂, less this stack's. The learned potential is poor for open 4f shells, so it melted Y in place of Dy, and only the DFT relaxation tells the two apart. There Dy is trivalent, with its 4f electrons held in the core, so their levels are left out of the gap. The blank's layer has as many cations as this one. What HSE06 adds to the blank is taken from a blank with eight. No cell was tested for whether bonds still join the silica to the hafnia.", "check_against_measurements": "At this dose the method failed its check. With La, Al and Y, mean shifts from the blank were 0.37 V off, where predicting no shift gives 0.29, though the three came out in the measured order. From the stack with no layer, which wasn't the check's zero, they were 0.20 V off. The measured values were interpolated or scaled from other doses, and the other elements and quantities are unchecked at this one. Measured with Dy alone, in other stacks: about −0.25 V from a 1 nm cap, of which an unknown share reached the interface (Van Elshocht et al., Journal of Vacuum Science and Technology B 27, 209, 2009). No measured shift was compared for Zr.", "limits": "There is no silicon channel, gate metal or fixed charge, and the layer was put at the interface by hand. The potentials have no explicit long-range electrostatics. PET-MAD's energies favour large dipoles more than r²SCAN's do, so it probably exaggerates differences between layers. The slab's free faces can set its gap. The melt's height is fixed by an assumed volume for each oxide, which the added thickness mostly repeats.", "note": "This is one small glass. Its step scatters from glass to glass by 0.6 to 1.2 V, depending on the layer, so only the mean of many is a prediction. A state's shares are as our DFT code divides it among the atoms, and another division would give other shares.", "caution": "Some of these results are doubtful; see the notes after them.", "zero_of_the_shifts": "The blank only adds HfO₂ to HfO₂, which should shift nothing, yet its vacuum step lies 0.41 ± 0.05 V from that of the stack with no layer, for an unknown cause. So the zero of these shifts is unsure by about that much, and those from the blank were mostly more negative than the measured ones. This layer's mean shift is negative from the blank and positive from the stack with no layer, so the calculation doesn't show which way it moves a threshold.", "threshold_shift_of_all_cells_V": {"mean": -0.297, "standard_error": 0.068, "cells": 128, "mean_from_the_stack_with_no_layer": 0.113}, "r2SCAN": {"vacuum_step_hafnia_less_silica_eV": -1.595, "slab_gap_eV": 4.116, "highest_filled_state_shares": {"O": 0.95, "Si": 0.04, "Hf": 0.0, "Dy": 0.01, "Zr": 0.0}, "lowest_empty_state_shares": {"O": 0.34, "Si": 0.0, "Hf": 0.07, "Dy": 0.02, "Zr": 0.56}, "threshold_shift_V": -0.351, "largest_force_left_eV_per_angstrom": 0.066, "dopants": {"Dy": {"effective_coordination_number": 4.79, "oxygen_bond_angstrom": 2.25, "share_of_its_oxygens_on_Si": 0.38, "share_of_its_oxygens_on_Hf": 0.42}, "Zr": {"effective_coordination_number": 4.97, "oxygen_bond_angstrom": 2.065, "share_of_its_oxygens_on_Si": 0.18, "share_of_its_oxygens_on_Hf": 0.41}}, "Si_O_Si_bridges": 42, "oxygens_on_one_Si": 12, "O_O_bonds": 0}, "structure_from_the_learned_potentials": {"cell_angstrom": [10.5, 10.5, 31.0], "elements": "O O O O O Si O Si O O O O Si O Si O Si O Si O O O O Si O Si Si Si O Si O O O Si O Si Si O Si Si O O Si O O Si O Si O O O O O O O Si Si O O O O Si O O O O O O Si O O Si O O O O Hf O Hf Hf Hf Hf O O O O O O O Hf O O O O O O Hf O Hf Hf O O O O O O Hf O O O O Hf O Hf O O O Hf O Hf O O O O Hf O O O O O Hf Hf Hf O O Hf Hf O O Hf O Hf Hf Hf O O O Dy Zr O O Dy O O Zr O O O Dy Zr O O O Zr O O Zr O O O O Dy Dy O O Dy Zr", "tags": "111010001010100110011111111010010001111111010010001100111010000001000010112111222221212221211121221211112122112121212222221122122212111112112112111111111111111111111111111111111", "positions_angstrom": [[4.704, 0.747, 11.021], [2.372, 7.525, 9.968], [5.026, 7.026, 10.444], [7.817, 4.798, 8.254], [8.978, 2.43, 11.647], [1.522, 1.25, 6.503], [5.402, 3.393, 7.997], [4.64, 0.647, 6.634], [5.864, 9.862, 13.524], [2.52, 8.545, 5.683], [4.259, 4.527, 10.07], [1.077, 5.396, 6.984], [5.584, 0.402, 9.724], [9.558, 6.74, 8.215], [8.636, 4.002, 7.098], [9.468, 0.978, 9.604], [2.231, 7.322, 11.56], [3.071, 0.876, 6.389], [10.462, 2.067, 8.856], [2.777, 8.578, 12.432], [8.905, 6.217, 12.905], [7.492, 6.916, 9.64], [2.337, 9.357, 17.877], [5.499, 5.718, 13.985], [8.134, 0.108, 12.035], [8.313, 7.16, 14.064], [2.859, 1.124, 15.494], [1.106, 8.886, 6.4], [5.524, 5.313, 12.373], [4.436, 5.568, 6.002], [0.708, 10.421, 5.94], [0.617, 2.894, 10.102], [4.964, 9.688, 6.0], [10.241, 6.297, 6.796], [1.336, 2.779, 5.897], [7.194, 9.431, 12.761], [4.495, 5.688, 11.186], [6.956, 1.313, 9.968], [0.09, 2.784, 11.625], [8.328, 1.188, 10.768], [3.051, 5.946, 11.878], [0.284, 4.256, 12.378], [2.011, 4.146, 6.53], [8.365, 8.803, 13.777], [1.316, 8.785, 8.027], [4.153, 4.334, 8.482], [0.671, 6.918, 11.873], [5.995, 3.208, 6.472], [0.04, 7.7, 6.018], [4.352, 5.691, 7.622], [9.435, 5.328, 10.492], [10.492, 2.482, 15.112], [7.597, 3.036, 6.367], [9.241, 5.176, 6.128], [2.681, 10.081, 9.836], [10.097, 5.734, 11.933], [6.389, 7.874, 10.295], [9.753, 3.099, 7.838], [6.947, 8.189, 11.783], [5.626, 4.54, 5.608], [3.855, 8.33, 7.922], [4.02, 8.399, 6.292], [4.667, 7.1, 5.556], [5.421, 1.825, 5.868], [1.115, 1.322, 8.048], [6.109, 9.327, 9.644], [2.792, 3.655, 7.883], [5.012, 0.698, 8.218], [2.661, 8.774, 8.944], [3.067, 4.83, 5.488], [3.15, 2.605, 14.796], [8.626, 5.834, 9.183], [7.423, 7.948, 19.704], [4.013, 2.693, 19.857], [2.267, 1.974, 25.511], [9.345, 4.039, 17.199], [4.006, 9.296, 21.373], [5.71, 8.18, 21.567], [7.517, 8.371, 25.084], [2.265, 5.785, 23.989], [0.517, 8.372, 25.087], [0.517, 3.121, 25.086], [7.517, 6.898, 23.696], [7.666, 0.317, 19.987], [0.516, 9.623, 23.502], [9.355, 0.268, 21.851], [0.517, 1.65, 23.696], [5.768, 7.226, 25.51], [0.517, 4.373, 23.504], [5.735, 6.665, 20.034], [9.265, 9.665, 25.457], [1.009, 7.252, 17.259], [8.88, 6.353, 18.03], [3.975, 5.582, 19.857], [9.266, 1.974, 25.51], [9.383, 3.021, 21.469], [4.017, 8.371, 25.087], [7.516, 1.648, 23.696], [5.732, 1.516, 20.157], [5.766, 5.785, 23.988], [9.411, 1.418, 18.065], [2.208, 2.987, 21.645], [5.745, 5.501, 21.805], [5.855, 0.514, 18.282], [2.266, 7.224, 25.512], [7.555, 5.366, 20.009], [5.766, 0.536, 23.986], [9.266, 7.224, 25.512], [5.73, 0.243, 21.766], [2.264, 5.472, 21.876], [4.014, 4.371, 23.505], [0.487, 9.36, 21.345], [7.516, 9.622, 23.5], [4.297, 9.722, 17.91], [4.015, 9.621, 23.503], [0.761, 2.824, 19.467], [2.264, 9.666, 25.46], [2.266, 0.536, 23.987], [0.517, 6.899, 23.697], [9.267, 0.536, 23.985], [5.766, 1.975, 25.511], [5.766, 4.417, 25.462], [7.5, 2.824, 19.662], [9.22, 8.234, 21.594], [7.516, 3.12, 25.087], [4.017, 1.649, 23.697], [0.151, 8.264, 19.536], [4.016, 6.898, 23.7], [7.514, 4.372, 23.503], [2.264, 4.416, 25.463], [7.544, 4.037, 21.482], [9.267, 5.785, 23.987], [7.482, 9.296, 21.349], [6.182, 5.917, 17.99], [5.805, 2.982, 21.611], [2.304, 1.562, 20.289], [3.975, 4.221, 21.361], [9.266, 4.414, 25.46], [2.265, 8.274, 21.192], [9.349, 1.487, 20.184], [5.767, 9.666, 25.459], [0.605, 4.332, 21.349], [9.242, 6.784, 20.069], [4.017, 3.12, 25.088], [8.934, 6.988, 15.538], [7.672, 1.002, 15.394], [0.585, 0.318, 19.895], [2.8, 0.244, 11.826], [7.676, 0.678, 17.389], [4.271, 0.654, 16.185], [1.415, 4.249, 16.58], [4.225, 8.77, 14.49], [2.672, 0.032, 14.296], [5.27, 8.622, 16.574], [7.519, 4.379, 18.105], [2.274, 0.254, 21.873], [6.665, 2.846, 17.139], [9.316, 5.536, 21.834], [7.27, 7.615, 17.072], [0.36, 9.181, 17.492], [3.901, 0.2, 19.871], [6.756, 6.783, 14.336], [1.822, 1.343, 16.755], [1.327, 3.77, 14.512], [4.38, 8.178, 19.368], [0.492, 5.514, 14.623], [10.374, 5.793, 16.536], [0.056, 9.882, 15.709], [8.527, 9.379, 17.454], [0.473, 5.618, 19.793], [5.774, 4.341, 14.749], [9.595, 0.593, 14.34], [5.69, 2.345, 15.327], [0.935, 1.726, 12.507], [4.24, 6.631, 14.366], [2.228, 7.024, 19.365], [0.43, 2.681, 17.384]]}, "structure_after_r2SCAN": {"cell_angstrom": [10.5, 10.5, 31.0], "elements": "O O O O O Si O Si O O O O Si O Si O Si O Si O O O O Si O Si Si Si O Si O O O Si O Si Si O Si Si O O Si O O Si O Si O O O O O O O Si Si O O O O Si O O O O O O Si O O Si O O O O Hf O Hf Hf Hf Hf O O O O O O O Hf O O O O O O Hf O Hf Hf O O O O O O Hf O O O O Hf O Hf O O O Hf O Hf O O O O Hf O O O O O Hf Hf Hf O O Hf Hf O O Hf O Hf Hf Hf O O O Dy Zr O O Dy O O Zr O O O Dy Zr O O O Zr O O Zr O O O O Dy Dy O O Dy Zr", "tags": "111010001010100110011111111010010001111111010010001100111010000001000010112111222221212221211121221211112122112121212222221122122212111112112112111111111111111111111111111111111", "positions_angstrom": [[4.811, 0.611, 11.017], [2.41, 7.506, 9.946], [5.043, 7.017, 10.416], [7.817, 4.798, 8.254], [8.988, 2.467, 11.584], [1.522, 1.25, 6.503], [5.402, 3.393, 7.997], [4.64, 0.647, 6.634], [6.099, 10.016, 13.596], [2.52, 8.545, 5.683], [4.262, 4.5, 10.068], [1.077, 5.396, 6.984], [5.647, 0.351, 9.676], [9.558, 6.74, 8.215], [8.636, 4.002, 7.098], [9.499, 0.963, 9.581], [2.267, 7.287, 11.532], [3.071, 0.876, 6.389], [10.462, 2.067, 8.856], [2.838, 8.536, 12.396], [8.942, 6.1, 12.792], [7.54, 6.906, 9.729], [2.814, 9.339, 17.632], [5.629, 5.672, 13.91], [8.264, 0.1, 11.947], [8.393, 7.115, 13.906], [3.212, 1.204, 15.326], [1.106, 8.886, 6.4], [5.586, 5.265, 12.301], [4.436, 5.568, 6.002], [0.708, 10.421, 5.94], [0.653, 2.906, 10.061], [4.964, 9.688, 6.0], [10.241, 6.297, 6.796], [1.336, 2.779, 5.897], [7.335, 9.486, 12.743], [4.531, 5.671, 11.158], [6.987, 1.307, 9.92], [0.114, 2.742, 11.564], [8.357, 1.198, 10.721], [3.086, 5.909, 11.869], [0.384, 4.194, 12.316], [2.011, 4.146, 6.53], [8.532, 8.738, 13.618], [1.316, 8.785, 8.027], [4.153, 4.334, 8.482], [0.703, 6.882, 11.792], [5.995, 3.208, 6.472], [0.04, 7.7, 6.018], [4.352, 5.691, 7.622], [9.502, 5.256, 10.419], [10.967, 2.606, 14.917], [7.597, 3.036, 6.367], [9.241, 5.176, 6.128], [2.697, 10.082, 9.824], [10.171, 5.661, 11.852], [6.4, 7.885, 10.284], [9.753, 3.099, 7.838], [6.837, 8.298, 11.784], [5.626, 4.54, 5.608], [3.855, 8.33, 7.922], [4.02, 8.399, 6.292], [4.667, 7.1, 5.556], [5.421, 1.825, 5.868], [1.115, 1.322, 8.048], [6.184, 9.29, 9.519], [2.792, 3.655, 7.883], [5.012, 0.698, 8.218], [2.661, 8.774, 8.944], [3.067, 4.83, 5.488], [3.415, 2.638, 14.537], [8.626, 5.834, 9.183], [7.855, 8.01, 19.382], [4.477, 2.752, 19.537], [2.744, 1.971, 25.189], [9.753, 4.123, 16.944], [4.479, 9.32, 21.054], [6.181, 8.198, 21.296], [7.994, 8.369, 24.762], [2.742, 5.782, 23.667], [0.994, 8.37, 24.765], [0.994, 3.118, 24.764], [7.994, 6.896, 23.374], [8.153, 0.373, 19.695], [0.993, 9.62, 23.18], [9.875, 0.303, 21.527], [0.994, 1.647, 23.375], [6.245, 7.224, 25.188], [0.994, 4.37, 23.182], [6.169, 6.69, 19.763], [9.742, 9.663, 25.136], [1.3, 7.452, 16.95], [9.274, 6.415, 17.792], [4.404, 5.661, 19.574], [9.743, 1.971, 25.188], [9.839, 3.053, 21.18], [4.494, 8.369, 24.766], [7.993, 1.646, 23.374], [6.192, 1.557, 19.857], [6.243, 5.782, 23.666], [9.933, 1.455, 17.767], [2.678, 3.006, 21.335], [6.202, 5.507, 21.498], [6.355, 0.51, 17.997], [2.743, 7.222, 25.191], [7.998, 5.411, 19.722], [6.243, 0.533, 23.664], [9.744, 7.222, 25.19], [6.202, 0.257, 21.441], [2.725, 5.481, 21.571], [4.492, 4.368, 23.183], [0.958, 9.39, 21.026], [7.993, 9.62, 23.179], [4.738, 9.804, 17.641], [4.492, 9.619, 23.181], [1.185, 2.89, 19.225], [2.741, 9.664, 25.139], [2.743, 0.534, 23.665], [0.994, 6.897, 23.376], [9.744, 0.534, 23.663], [6.244, 1.973, 25.189], [6.243, 4.414, 25.141], [7.976, 2.86, 19.337], [9.669, 8.267, 21.294], [7.994, 3.118, 24.765], [4.494, 1.646, 23.376], [0.598, 8.316, 19.253], [4.493, 6.895, 23.378], [7.991, 4.369, 23.182], [2.741, 4.413, 25.142], [8.008, 4.058, 21.164], [9.744, 5.783, 23.666], [7.937, 9.322, 21.03], [6.585, 5.97, 17.741], [6.277, 2.997, 21.295], [2.768, 1.608, 19.97], [4.423, 4.261, 21.041], [9.743, 4.412, 25.138], [2.734, 8.309, 20.846], [9.831, 1.535, 19.896], [6.244, 9.664, 25.138], [1.076, 4.37, 21.018], [9.714, 6.818, 19.777], [4.494, 3.118, 24.766], [9.052, 6.898, 15.352], [8.119, 1.063, 15.129], [1.063, 0.329, 19.516], [2.891, 0.204, 11.814], [8.155, 0.779, 17.134], [4.636, 0.836, 16.057], [1.821, 4.434, 16.345], [4.486, 8.68, 14.345], [3.033, 0.03, 14.212], [5.621, 8.656, 16.308], [7.917, 4.441, 17.801], [2.732, 0.281, 21.538], [7.127, 2.85, 16.854], [9.797, 5.558, 21.509], [7.658, 7.75, 16.952], [0.793, 9.448, 17.294], [4.376, 0.27, 19.572], [6.81, 6.841, 14.149], [2.19, 1.376, 16.616], [1.739, 3.999, 14.327], [4.869, 8.259, 19.099], [0.802, 5.696, 14.379], [10.718, 5.961, 16.292], [0.482, 9.963, 15.458], [8.991, 9.475, 17.204], [0.957, 5.689, 19.466], [6.044, 4.322, 14.647], [10.039, 0.71, 14.115], [6.128, 2.273, 15.064], [0.895, 1.549, 12.334], [4.324, 6.507, 14.329], [2.668, 7.159, 18.956], [0.849, 2.828, 17.128]]}, "notes_on_the_results": {"known_limit": "Where our DFT code holds a lanthanide's 4f shell in the core, it uses pslibrary's PAW files with an added f projector. That projector was set by agreement with VASP, so a repeat in VASP isn't wholly independent. "}, "run_times": ["melt and quench of 2 cells with the learned potential PET-MAD, 64 runs (177 atoms): 2,281 to 5,021 s each on 4 vCPUs (AMD EPYC, Intel Xeon).", "r²SCAN relaxation in our DFT code, 128 runs (177 atoms): 111 to 1,542 s each on 16 vCPUs (AMD EPYC, Intel Xeon).", "HSE06 single point in our DFT code, 4 runs (177 atoms): 526 to 774 s each on 16 vCPUs (AMD EPYC)."]}